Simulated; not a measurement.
{"formula": "RhIBr2", "space_group": "C2/m", "property": "relaxed structure and formation energy", "method": {"name": "r²SCAN+rVV10", "program": "dft", "known_error": "On layered crystals in our tests, it missed measured formation enthalpies by 0.08 eV per atom and volumes by 1.9% on average. Its competing phases and elements may have used any of our builds. Put on one zero, their energies agreed within 0.13 meV per atom in nine of ten, but about one magnetic run in fifty ended in another state."}, "notes": ["A learned potential took the relaxation's first steps, and DFT finished it. No distortion of lower symmetry was looked for, except any that an order of spins or orbitals brings, so the crystal may be unstable against one.", "The values with spin–orbit coupling rest on a further run, with no atom moved. All the others leave it out.", "The hull is built from a list of measured and predicted phases of these elements, in the same method. Most of those were relaxed by a learned potential and then loosely by DFT, which in a few left the potential's cell as it was.", "In our tests the cohesive energies of 22 transition metals missed by 0.4 eV per atom on average, and a compound carries its elements' errors in proportion.", "The formation energy is relative to fcc Rh, solid I₂ and solid Br₂.", "Our list of phases has no other structure of this formula, so none was compared.", "In our tests on compounds of Rh, Ir, Pd, Pt or Au with oxygen or a halogen, the gap in r²SCAN+rVV10 was typically 30 to 50% narrower than HSE06's, which may itself be too wide."], "values": {"formation_energy_eV_per_atom": -0.494, "energy_above_hull_meV_per_atom": 0, "cohesive_energy_eV_per_atom": 3.05, "band_gap_eV": 1.15, "gap_is_direct": false, "least_direct_gap_eV": 1.21, "density_g_per_cm3": 5.77, "volume_Å3_per_atom": 28.03, "magnetic_order": "none", "formation_energy_with_spin_orbit_eV_per_atom": -0.488, "band_gap_with_spin_orbit_eV": 1.13, "least_direct_gap_with_spin_orbit_eV": 1.19, "dimensions_of_bonding": 2, "is_polar": false, "nearest_neighbours_Å": {"Rh–Br": 2.49, "Rh–I": 2.63}, "neighbours": {"Rh": "4 Br (2 at 2.49 and 2 at 2.52 Å) and 2 I at 2.63 Å [RhBr₄I₂ octahedron, angles 85 to 92°]", "I": "2 Rh at 2.63 Å (94° apart)", "Br": "2 Rh at 2.49 and 2.52 Å (95° apart)"}, "shortest_distances_of_other_pairs_Å": {"Rh–Rh": 3.68}, "lowest_mixture_of_other_formulas": [{"formula": "RhBr3", "space_group": "C2/m", "share_of_atoms": 0.667, "formation_energy_eV_per_atom": -0.563, "structure_is_from": "the Materials Project"}, {"formula": "RhI3", "space_group": "C2/m", "share_of_atoms": 0.333, "formation_energy_eV_per_atom": -0.356, "structure_is_from": "the Materials Project"}], "energy_above_that_mixture_meV_per_atom": 0}, "structure": {"cell": {"a": 6.373, "b": 11.413, "c": 6.432, "beta": 106.52}, "sites": [["Rh", "4g", 0, 0.1693, 0], ["I", "4i", 0.2251, 0, 0.2416], ["Br", "8j", 0.2553, 0.1779, 0.7705]], "relaxed_in": "r²SCAN+rVV10", "before_relaxation": {"source": "a calculated one from the Open Quantum Materials Database", "space_group": "C2/m", "cell": {"a": 6.458, "b": 11.493, "c": 6.566, "beta": 107.8}, "sites": [["Rh", "4g", 0, 0.1693, 0], ["I", "4i", 0.2282, 0, 0.2381], ["Br", "8j", 0.2494, 0.1786, 0.7731]]}}, "notes_on_the_results": {"notes": ["Through its 2 I and 4 Br, Rh shares edges with 3 Rh.", "The strongest bonds, judged by their lengths, form layers, and the shortest contact between those is Br–Br at 3.83 Å.", "No moments survive from a start with parallel spins.", "The band gap is indirect, from the zone-boundary point k = (0, 1, 0) to a point near k = (0.18, 0.54, 0.15). The least direct gap lies at the zone-boundary point k = (0, 1, 0). Here k is in the reciprocal axes of the conventional cell."]}, "run_times": {"relaxation_and_ground_state": ["The learned potential PET-MAD, first guess at the structure, which DFT may not use (8 atoms): 16 s on 4 vCPUs (AMD EPYC).", "r²SCAN+rVV10 single point, 2 runs (8 atoms): 8 s (3×3×3 k-mesh) and 13 s (36 k-points, spin-polarised) on 4 vCPUs (Intel Xeon).", "r²SCAN+rVV10 relaxation (8 atoms, 36 k-points, 7 steps): 21 s on 4 vCPUs (Intel Xeon).", "r²SCAN+rVV10 relaxation (8 atoms, 192 k-points, 5 steps): 15 s on 16 vCPUs (Intel Xeon).", "r²SCAN+rVV10 single point with band energies (8 atoms, 36 k-points, bands at 118 k-points): 9 s on 16 vCPUs (Intel Xeon).", "r²SCAN+rVV10 single point with band energies, 2 runs (8 atoms, 36 k-points): 14 s (bands at 27 k-points) and 18 s (bands at 39 k-points) on 4 vCPUs (Intel Xeon).", "r²SCAN+rVV10+SOC single point with band energies (8 atoms, 3×3×3 k-mesh, bands at 11 k-points): 5 s on 16 vCPUs (Intel Xeon).", "Together these used 14 vCPU-minutes."]}}